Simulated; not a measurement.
{"formula": "DyBiBr6", "space_group": "C2", "property": "band gap", "method": {"name": "HSE06, without phonons or spin–orbit coupling, but for the values that name the coupling", "program": "Our DFT code (and our DFT code for the ground state's spin–orbit coupling)", "known_error": "In our tests on 56 compounds of Tl, Pb or Bi, HSE06 without spin–orbit coupling missed the measured gap by 0.5 eV on average, and was usually too wide."}, "notes": ["HSE06's band edges were sought on its k-mesh, at points where the ground state's bands lie at or near their edges, and where its own levels pointed to a narrower gap. So a place that symmetry doesn't fix is usually taken from those bands, and is only rough.", "Real 4f levels can lie within the gap, and absorb light below it.", "In our tests on 16 gaps under 4 eV, HSE06 with the coupling was 0.2 eV narrower than measured on average, and it can be 1 eV narrower in an ionic crystal.", "Coordinates of k are in the reciprocal axes of the conventional cell.", "The remaining notes are on the crystal's structure and ground state.", "Dy is calculated as trivalent, with its 4f electrons held in the core, so their moment and levels are left out. Its PAW file is pslibrary's, regenerated with an added f projector that was set by agreement with VASP."], "values": {"band_gap_eV": 4.39, "gap_type": "indirect", "valence_top_at": "near k = (0.21, 0, 0.24)", "conduction_bottom_at": "zone-boundary point k = (0.5, 0.5, −0.5)", "least_direct_gap_eV": 4.44, "least_direct_gap_at": "near k = (0.21, 0, 0.24)", "band_gap_with_spin_orbit_eV": 3.24, "least_direct_gap_with_spin_orbit_eV": 3.32}, "structure": {"cell": {"a": 7.112, "b": 12.305, "c": 6.774, "beta": 110.33}, "sites": [["Dy", "2a", 0, 0, 0], ["Bi", "2a", 0, 0.6673, 0], ["Br", "4c", 0.2403, 0.0029, 0.7498], ["Br", "4c", 0.2372, 0.8377, 0.2567], ["Br", "4c", 0.2511, 0.6598, 0.7482]], "relaxed_in": "r²SCAN+rVV10", "starting_structure": "a calculated one from the Open Quantum Materials Database"}, "ground_state": {"method": "r²SCAN+rVV10", "program": "Our DFT code, and our DFT code for spin–orbit coupling", "energy_above_hull_meV_per_atom": 1, "band_gap_eV": 3.91, "band_gap_with_spin_orbit_eV": 2.76, "magnetic_order_without_4f_moments": "none"}, "notes_on_the_results": {"notes": ["The gap with spin–orbit coupling is HSE06's, less the 1.15 eV that the coupling takes from the gap in r²SCAN+rVV10 on this structure. That is only an estimate. The least direct gap with it is estimated in the same way. HSE06 itself wasn't run with the coupling, which the build that ran it can't add with 4f electrons in the core.", "The remaining notes are on the crystal's structure and ground state.", "The earlier builds can't add it with PAW files that hold 4f electrons in the core. The two runs' gaps are 2.76 eV with the coupling and 3.91 eV without it, and the gap that is given adds that change to the ground state's own."]}, "run_times": {"this_property": ["Our DFT code, HSE06 single point with band energies (8 atoms, 3×3×3 k-mesh, bands at 8 k-points): 57 s on 16 vCPUs (AMD EPYC)."]}}